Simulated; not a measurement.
{"series": "Guests making the same hops into vacancies of amorphous Ru₅₀Ta₅₀, in which only the guest changes", "guest": "Be", "host": "amorphous Ru₅₀Ta₅₀", "what": "One Be atom on a site of Ru or Ta, hopping into a vacancy of that site's element beside it. A real glass needn't diffuse by vacancies, which can close up, above all when it's warm.", "method": "Plane-wave PAW DFT in our DFT code, in neutral cells at the host's own lattice, with a Gaussian smearing of 0.1 eV and no vibrational terms. r²SCAN relaxed the atoms to about 0.025 eV/Å, and ran climbing-image elastic bands to 0.06, at the one k-point (¼, ¼, ¼) and without the program's default test that a top has only one unstable direction. Its energies are single points with a search for lower electronic states, on a shifted 2×2×2 mesh, with a smooth cutoff centred on 510 eV, and are extrapolated to no smearing. PBEsol and RPBE have the same structures, scaled to the host's volume in that functional, with no relaxation or search of their own, so a very low barrier can come out negative. They start from r²SCAN's state, or for a foreign guest from V to Ni afresh, with a moment on it.", "search": "The learned potential PET-MAD-S 1.6 tried 24 random vacancies, each with up to three of its nearest like atoms. 15 stayed open at both ends of a hop with a barrier, and each took its easiest such hop. r²SCAN ran 12 of them for the host's own atom, and these are among those that it confirmed. So they aren't a fair sample of all its sites, and probably favour that atom over a guest. A guest starts from that atom's band. The potential also relaxed three bowed paths for it, and r²SCAN ran the lowest that went another way, if that was about as low. Other neighbours' hops, and the vacancy's way back round the guest, weren't tried.", "definitions": "The substitution energy is that of exchanging a host atom for the guest, with both elements as reservoirs. It and the binding count from any lower state to which the host relaxed once its atom was put back (host_settled_by_eV). A vacancy's formation energy is against its own element too. The binding is positive where the guest makes the vacancy cheaper to form. The barrier is the path's top over its start. The activation over the host's own atom is the guest's barrier, less that atom's on the same hop and less the binding. An element's reference is its crystal, relaxed in each functional: hexagonal close-packed Be; hexagonal close-packed Ru; body-centred cubic Ta. A rate is (kT/h) exp(−barrier/kT), with that prefactor assumed, for a guest that is already at the start. It ignores the hop back, and so is no rate of diffusion. Neighbours lie within 0.45 Å of the sum of the two covalent radii. Charges and volumes are Bader's, and are null where the program warned of unstable basins at or beside the guest, and for Be, whose charges proved erratic. Moments are Hirshfeld's, and in a host that is otherwise no magnet a small one on the cell alone may be an artefact. atoms_near lists those within 3.6 Å of the guest, by their x, y and z from it in Å. band is at the one k-point, and gives each image's distance of the guest from its start in Å, and its energy in eV. Of the other bands, an unfinished one was usually stopped as too high, so its top is no saddle, and one to no well ends under 0.05 eV below its top. band's_warnings are the program's own codes. estimated_change_at_a_relaxed_volume_eV comes from the pressures and the bulk modulus, and isn't included in any value.", "lab_check": "This missed its check. In 14 cases in glasses of metals alone, changes between guests in the main method's mean activation over the host's own atom were set against those in measured activation energies of diffusion (Hahn et al., 1987; Dörner and Mehrer, 1991; Sharma et al., 1994; Faupel et al., 2003). They were off by a mean of 0.28 eV, or 99% of their measured size, and 3 of the 6 over 0.3 eV had the right sign. No barrier, binding, substitution energy or vacancy's energy was checked by itself.", "known_errors": "Sites differ, and one guest's barriers in one host scatter by a median 60% of their mean. A missed path leaves a barrier too high. Twice as many bowed paths from another seed moved 48 barriers by a mean of 0.000 eV (0.0% of their mean size). Going from the one k-point to the mesh moved 1309 barriers of voids and vacancies by a mean of 0.05 eV (5% of their mean size), and a 3×3×3 mesh then moved 16 voids' barriers by a mean of 0.02 eV (1% of their mean size). VASP's r²SCAN, on the same structures, differed from 23 barriers by a mean of 0.005 eV (0.5% of their mean size). The test of a top's order left 13 voids' barriers unchanged, 12 of them in metallic glasses. Three more, in trial cells of nitrides, gave no comparison, as the repeat found a lower start. No larger cell was tried.", "the_host": {"cells": "3 periodic cells with no surface, chosen from four or five for a low energy and no strong Bragg peak, though so small a cell can be partly ordered or demixed. Learned potentials quenched them from the melt (NEP89, under 1 GPa, at about 9 K/ps; PET-MAD-S 1.6 at about 60 and 70 K/ps). The learned PET-MAD-S 1.6 annealed each briefly and kept whichever of 550 or more local disturbances, swaps of unlike atoms among them, lowered it, and r²SCAN relaxed it to about zero stress. Such a glass can still settle further, and a deposited film can be more porous, less pure or crystalline.", "atoms_in_a_cell": {"Ru": 50, "Ta": 50}, "in_r²SCAN_without_spin": {"density_g_cm3": 14.5, "one_cell's_rough_bulk_modulus_GPa": 250, "states_at_the_Fermi_level_per_eV_and_atom": 0.72, "mean_Bader_charges_e": {"Ru": -1.0, "Ta": 1.0}}}, "over_the_hops": {"on_Ru_sites": {"substitution_energy_eV": {"count": 2, "mean": {"r²SCAN": -0.12, "PBEsol": -0.14, "RPBE": -0.11}, "r²SCAN's_range": [-0.32, 0.07], "r²SCAN's_standard_error": 0.19, "methods'_agreement_beyond_0.05_eV": {"on_each_member's_sign": {"agree": 1, "disagree": 0, "too_close_to_tell": 1}, "on_each_pair's_order": {"agree": 1, "disagree": 0}}}, "binding_to_the_vacancy_eV": {"count": 2, "mean": {"r²SCAN": -0.54, "PBEsol": -0.44, "RPBE": -0.47}, "r²SCAN's_range": [-0.75, -0.33], "r²SCAN's_standard_error": 0.21, "methods'_agreement_beyond_0.05_eV": {"on_each_member's_sign": {"agree": 2, "disagree": 0}, "on_each_pair's_order": {"agree": 1, "disagree": 0}}}, "barrier_eV": {"count": 2, "mean": {"r²SCAN": 0.63, "PBEsol": 0.66, "RPBE": 0.58}, "r²SCAN's_range": [0.29, 0.97], "r²SCAN's_standard_error": 0.34, "methods'_agreement_beyond_0.05_eV": {"on_each_member's_sign": {"agree": 2, "disagree": 0}, "on_each_pair's_order": {"agree": 1, "disagree": 0}}}, "activation_over_the_host's_own_atom_eV": {"count": 2, "mean": {"r²SCAN": 0.47, "PBEsol": 0.44, "RPBE": 0.43}, "r²SCAN's_range": [0.1, 0.83], "r²SCAN's_standard_error": 0.36, "methods'_agreement_beyond_0.05_eV": {"on_each_member's_sign": {"agree": 2, "disagree": 0}, "on_each_pair's_order": {"agree": 1, "disagree": 0}}}}, "on_Ta_sites": {"substitution_energy_eV": {"count": 2, "mean": {"r²SCAN": 0.68, "PBEsol": 0.66, "RPBE": 0.62}, "r²SCAN's_range": [0.29, 1.08], "r²SCAN's_standard_error": 0.39, "methods'_agreement_beyond_0.05_eV": {"on_each_member's_sign": {"agree": 2, "disagree": 0}, "on_each_pair's_order": {"agree": 1, "disagree": 0}}}, "binding_to_the_vacancy_eV": null, "barrier_eV": null, "activation_over_the_host's_own_atom_eV": null}}, "hops": [{"hop": 1, "cell": 1, "between_sites_of": "Ru", "barrier_eV": {"r²SCAN": 0.29, "PBEsol": 0.39, "RPBE": 0.31}, "end_over_start_eV": {"r²SCAN": -0.73, "PBEsol": -0.7, "RPBE": -0.71}, "substitution_energy_eV": {"r²SCAN": -0.32, "PBEsol": -0.32, "RPBE": -0.3}, "binding_to_the_vacancy_eV": {"r²SCAN": -0.75, "PBEsol": -0.6, "RPBE": -0.65}, "activation_over_the_host's_own_atom_eV": {"r²SCAN": 0.83, "PBEsol": 0.75, "RPBE": 0.77}, "barrier_of_the_host's_own_atom_eV": {"r²SCAN": 0.21, "PBEsol": 0.24, "RPBE": 0.19}, "vacancy's_formation_energy_with_no_guest_eV": {"r²SCAN": 2.15, "PBEsol": 2.3, "RPBE": 2.03}, "log10_of_the_hop's_rate_per_s": {"100 °C": {"r²SCAN": 9.0, "PBEsol": 7.6, "RPBE": 8.7, "spread": 1.4}, "400 °C": {"r²SCAN": 11.0, "PBEsol": 10.2, "RPBE": 10.8, "spread": 0.8}}, "in_r²SCAN": {"with_no_vacancy": {"distance_from_the_site_Å": 0.3, "neighbours": {"Ru": {"count": 4, "shortest_Å": 2.32, "mean_Å": 2.46}, "Ta": {"count": 6, "shortest_Å": 2.6, "mean_Å": 2.74}}, "charge_e": null, "moment_μB": 0.0}, "at_the_start": {"neighbours": {"Ru": {"count": 3, "shortest_Å": 2.31, "mean_Å": 2.45}, "Ta": {"count": 6, "shortest_Å": 2.6, "mean_Å": 2.76}}, "charge_e": null, "moment_μB": 0.0, "atoms_near": "Ru -1.84 -0.96 -1.00; Ru 2.22 -0.85 -0.81; Ru -1.07 -1.66 1.57; Ta 0.23 2.45 0.86; Ta 1.69 -0.37 1.95; Ta 0.22 -2.67 -0.32; Ta 0.10 -0.60 -2.68; Ta -2.50 0.90 1.06; Ta 1.78 1.83 -1.62; Ru -0.48 0.68 2.94; Ru 2.82 1.61 0.68"}, "at_the_top": {"neighbours": {"Ru": {"count": 2, "shortest_Å": 2.26, "mean_Å": 2.56}, "Ta": {"count": 4, "shortest_Å": 2.54, "mean_Å": 2.62}}, "charge_e": null, "moment_μB": 0.0, "atoms_near": "Ru -1.58 -1.58 -0.37; Ta 0.42 -1.20 -2.20; Ta 0.60 1.95 1.55; Ta 2.11 1.23 -1.04; Ta -2.15 0.40 1.67; Ru 2.51 -1.35 -0.26; Ta 1.86 -0.85 2.40; Ru -0.76 -2.15 2.18; Ta 0.50 -3.13 0.25; Ta -0.27 1.70 -2.71; Ru 0.47 3.21 -0.92; Ta -2.53 0.08 -2.37; Ru 3.17 1.13 1.26"}, "moving_most_across_the_top": "the guest", "at_the_end": {"neighbours": {"Ru": {"count": 4, "shortest_Å": 2.39, "mean_Å": 2.59}, "Ta": {"count": 4, "shortest_Å": 2.61, "mean_Å": 2.66}}, "charge_e": null, "moment_μB": 0.0}, "jump_Å": 2.76, "neighbours_left_behind": 6, "other_atoms_that_moved_over_1_Å": [], "band": [[0.0, 0.0], [0.3, 0.09], [0.9, 0.27], [1.5, 0.02], [2.0, -0.37], [2.4, -0.58], [2.8, -0.67]], "moved_with_spin": false, "rise_in_the_cell's_pressure_from_start_to_top_GPa": 0.19, "estimated_change_at_a_relaxed_volume_eV": {"barrier": 0.01}}}, {"hop": 2, "cell": 1, "between_sites_of": "Ta", "no_barrier": "Beside this guest, a host atom (Ru) moved into the vacancy, so the guest doesn't make this hop.", "no_binding": "The vacancy didn't stay open beside this guest.", "substitution_energy_eV": {"r²SCAN": 0.29, "PBEsol": 0.35, "RPBE": 0.26}, "barrier_of_the_host's_own_atom_eV": {"r²SCAN": 0.49, "PBEsol": 0.47, "RPBE": 0.48}, "vacancy's_formation_energy_with_no_guest_eV": {"r²SCAN": 2.5, "PBEsol": 2.61, "RPBE": 2.3}, "in_r²SCAN": {"with_no_vacancy": {"distance_from_the_site_Å": 0.7, "neighbours": {"Ru": {"count": 4, "shortest_Å": 2.35, "mean_Å": 2.52}, "Ta": {"count": 5, "shortest_Å": 2.56, "mean_Å": 2.73}}, "charge_e": null, "moment_μB": 0.0}, "at_the_start": {"neighbours": {"Ru": {"count": 6, "shortest_Å": 2.46, "mean_Å": 2.66}, "Ta": {"count": 5, "shortest_Å": 2.54, "mean_Å": 2.71}}, "charge_e": null, "moment_μB": 0.0, "atoms_near": "Ru -2.38 -0.38 0.48; Ta 1.75 -0.41 -1.80; Ta -0.84 0.99 2.21; Ru -0.72 -2.00 -1.50; Ru -1.50 2.18 -0.06; Ru 1.12 -0.58 2.35; Ta -0.75 -2.32 1.21; Ru 1.66 -2.19 0.11; Ta -1.35 0.28 -2.39; Ru 2.15 1.74 0.59; Ta 0.61 2.33 -1.75"}}}, {"hop": 3, "cell": 2, "between_sites_of": "Ru", "barrier_eV": {"r²SCAN": 0.97, "PBEsol": 0.92, "RPBE": 0.85}, "end_over_start_eV": {"r²SCAN": 0.49, "PBEsol": 0.53, "RPBE": 0.49}, "substitution_energy_eV": {"r²SCAN": 0.07, "PBEsol": 0.04, "RPBE": 0.07}, "binding_to_the_vacancy_eV": {"r²SCAN": -0.33, "PBEsol": -0.28, "RPBE": -0.29}, "activation_over_the_host's_own_atom_eV": {"r²SCAN": 0.1, "PBEsol": 0.12, "RPBE": 0.1}, "barrier_of_the_host's_own_atom_eV": {"r²SCAN": 1.19, "PBEsol": 1.08, "RPBE": 1.04}, "vacancy's_formation_energy_with_no_guest_eV": {"r²SCAN": 2.29, "PBEsol": 2.21, "RPBE": 2.06}, "log10_of_the_hop's_rate_per_s": {"100 °C": {"r²SCAN": -0.2, "PBEsol": 0.5, "RPBE": 1.4, "spread": 1.6}, "400 °C": {"r²SCAN": 5.9, "PBEsol": 6.3, "RPBE": 6.8, "spread": 0.9}}, "in_r²SCAN": {"with_no_vacancy": {"distance_from_the_site_Å": 0.2, "neighbours": {"Ru": {"count": 5, "shortest_Å": 2.37, "mean_Å": 2.57}, "Ta": {"count": 5, "shortest_Å": 2.69, "mean_Å": 2.79}}, "charge_e": null, "moment_μB": 0.0}, "at_the_start": {"neighbours": {"Ru": {"count": 4, "shortest_Å": 2.45, "mean_Å": 2.6}, "Ta": {"count": 6, "shortest_Å": 2.71, "mean_Å": 2.79}}, "charge_e": null, "moment_μB": 0.0, "atoms_near": "Ru -0.07 0.22 2.44; Ru -0.77 -0.93 -2.19; Ru -1.85 1.43 -1.22; Ta -2.53 -0.94 -0.23; Ta 2.37 1.04 0.83; Ta 0.60 -2.58 -0.71; Ta 0.19 2.75 -0.10; Ru 1.80 -1.62 1.47; Ta 0.96 1.13 -2.42; Ta -2.08 1.62 1.34; Ta -0.83 -2.38 1.87"}, "at_the_top": {"neighbours": {"Ru": {"count": 3, "shortest_Å": 2.44, "mean_Å": 2.59}, "Ta": {"count": 3, "shortest_Å": 2.59, "mean_Å": 2.61}}, "charge_e": null, "moment_μB": 0.0, "atoms_near": "Ru 0.60 -1.46 1.87; Ru -1.87 -0.51 -1.53; Ta 1.20 1.29 1.89; Ta -0.48 1.56 -2.01; Ta -0.90 -2.49 -0.06; Ru 1.40 2.45 -0.49; Ta -1.10 2.86 0.61; Ta 2.07 -2.41 -0.22; Ru -1.29 0.35 2.93; Ru -0.06 -2.38 -2.50; Ta 3.49 0.21 -0.56"}, "moving_most_across_the_top": "the guest", "at_the_end": {"neighbours": {"Ru": {"count": 4, "shortest_Å": 2.58, "mean_Å": 2.71}, "Ta": {"count": 7, "shortest_Å": 2.61, "mean_Å": 2.79}}, "charge_e": null, "moment_μB": 0.0}, "jump_Å": 3.1, "neighbours_left_behind": 6, "other_atoms_that_moved_over_1_Å": [], "band": [[0.0, 0.0], [0.1, 0.1], [0.7, 0.51], [1.6, 0.93], [2.4, 0.72], [2.7, 0.69], [3.0, 0.69], [3.1, 0.62], [3.1, 0.63], [3.1, 0.5], [3.1, 0.42]], "moved_with_spin": false, "rise_in_the_cell's_pressure_from_start_to_top_GPa": 0.33, "estimated_change_at_a_relaxed_volume_eV": {"barrier": 0.02}}}, {"hop": 4, "cell": 3, "between_sites_of": "Ta", "no_barrier": "The guest hardly rests at its start, as its path rises by under 0.05 eV, on the band or in the single points.", "no_binding": "The guest's places with and without the vacancy are 1.2 Å apart, so the difference between two sites might count as binding.", "substitution_energy_eV": {"r²SCAN": 1.08, "PBEsol": 0.97, "RPBE": 0.98}, "barrier_of_the_host's_own_atom_eV": {"r²SCAN": 1.18, "PBEsol": 1.02, "RPBE": 1.07}, "vacancy's_formation_energy_with_no_guest_eV": {"r²SCAN": 3.33, "PBEsol": 3.53, "RPBE": 3.11}, "in_r²SCAN": {"with_no_vacancy": {"distance_from_the_site_Å": 0.6, "neighbours": {"Ru": {"count": 7, "shortest_Å": 2.41, "mean_Å": 2.57}, "Ta": {"count": 2, "shortest_Å": 2.71, "mean_Å": 2.71}}, "charge_e": null, "moment_μB": 0.0}, "at_the_start": {"neighbours": {"Ru": {"count": 4, "shortest_Å": 2.44, "mean_Å": 2.59}, "Ta": {"count": 5, "shortest_Å": 2.72, "mean_Å": 2.91}}, "charge_e": null, "moment_μB": 0.0, "atoms_near": "Ru -1.47 1.94 0.14; Ru 0.93 -0.13 -2.26; Ru 2.56 0.82 0.03; Ta 1.31 -0.69 2.28; Ru -2.60 -0.49 0.91; Ta 0.79 2.13 1.76; Ta 0.97 2.39 -1.30; Ru -2.13 -1.34 -1.47; Ru -1.07 0.76 2.66; Ta -1.51 0.98 -2.36; Ta 2.59 -1.63 -0.41; Ru 0.67 -2.86 1.05; Ru 0.67 -2.70 -1.77"}}}], "run_times": ["r²SCAN relaxations and elastic bands in our DFT code, for a hop into a vacancy, 4 runs (99 atoms): 35 to 49 s each on one H200.", "searches for lower electronic states, and single points in r²SCAN, PBEsol and RPBE, in our DFT code, 7 runs (99 to 100 atoms): 46 to 170 s each on one H200.", "a search for paths on the learned potential PET-MAD-S 1.6, 4 runs (99 atoms): 364 to 912 s each on 4 vCPUs (AMD EPYC, Intel Xeon).", "r²SCAN relaxations and elastic bands in our DFT code, for a hop into a vacancy, 4 runs (99 atoms): 34 to 93 s each on one H100.", "searches for lower electronic states, and single points in r²SCAN, PBEsol and RPBE, in our DFT code, 8 runs (99 to 100 atoms): 56 to 213 s each on one H100.", "r²SCAN relaxations in our DFT code, of a guest on the host's site, 4 runs (100 atoms): 519 to 936 s each on 8 vCPUs (Intel Xeon).", "r²SCAN relaxation of an element's crystal in our DFT code, 3 runs (1 to 2 atoms): 7 to 12 s each on 8 vCPUs (AMD EPYC).", "PBEsol relaxation of an element's crystal in our DFT code, 3 runs (1 to 2 atoms): 6 to 9 s each on 8 vCPUs (AMD EPYC).", "RPBE relaxation of an element's crystal in our DFT code, 3 runs (1 to 2 atoms): 6 to 9 s each on 8 vCPUs (AMD EPYC)."]}